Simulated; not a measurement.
{"material": "amorphous As₅₀Ga₁₇Te₃₃", "nominal_atomic_percent": {"As": 50.0, "Ga": 17.0, "Te": 33.0}, "how_its_cells_were_made": "A learned potential (a NEP) cooled 6 melts of about 100 atoms (starting temperature 1200 K) at 0.7 K/ps, under 0.3 GPa, and another, PET-MAD, annealed them. VASP, in r²SCAN+rVV10 without spin, then relaxed each glass's atoms and volume at 0 K. The melts were cooled under a load, which was chosen to bring six trial glasses near their measured densities. So fast a quench leaves more disorder than a real glass has, and the composition may really crystallise or unmix.", "cell": "Number 2 of 6. One cell's values scatter about the glass's.", "atoms_in_the_cell": {"As": 51, "Ga": 17, "Te": 34}, "structure": {"method": "A learned potential's quench, last relaxed in r²SCAN+rVV10 by our DFT code.", "cubic_cell_side_angstrom": 14.344, "positions_angstrom": {"As": [[7.32, 14.06, 2.39], [13.76, 1.27, 12.32], [5.35, 10.52, 0.01], [1.43, 6.88, 2.96], [9.79, 4.07, 8.63], [2.21, 9.48, 0.77], [8.62, 7.16, 8.25], [11.22, 5.76, 5.59], [5.85, 1.07, 11.25], [7.03, 3.05, 4.02], [0.94, 10.81, 7.87], [0.05, 6.82, 10.67], [4.01, 1.39, 9.52], [11.57, 10.69, 0.64], [11.79, 11.1, 6.77], [1.91, 1.71, 12.15], [14.22, 0.92, 4.72], [14.33, 11.51, 10.07], [6.97, 4.41, 11.05], [0.68, 2.11, 8.06], [7.7, 2.26, 10.07], [2.22, 3.92, 7.37], [5.62, 5.0, 9.04], [13.17, 2.36, 6.43], [7.72, 0.77, 4.61], [3.5, 3.88, 9.56], [13.55, 13.53, 13.62], [8.96, 9.67, 8.0], [11.74, 12.02, 2.68], [0.67, 7.58, 0.68], [9.83, 6.3, 3.58], [1.49, 0.31, 6.59], [7.76, 1.66, 0.79], [10.12, 3.56, 6.22], [10.22, 0.71, 4.44], [5.11, 3.2, 12.23], [9.26, 10.0, 1.26], [7.71, 4.05, 6.21], [13.22, 0.51, 1.37], [10.86, 1.09, 0.94], [12.81, 8.22, 11.86], [6.52, 9.88, 8.73], [13.98, 12.15, 6.24], [9.89, 13.64, 2.44], [10.77, 2.62, 2.93], [9.36, 7.96, 14.23], [10.96, 6.34, 8.43], [8.01, 6.52, 5.86], [13.67, 2.64, 0.09], [8.58, 3.52, 2.21], [1.81, 2.96, 0.01]], "Ga": [[4.89, 6.97, 10.28], [11.32, 10.36, 4.49], [1.35, 2.5, 3.65], [4.76, 8.3, 3.66], [3.71, 0.91, 5.75], [7.04, 13.26, 7.99], [12.91, 8.7, 1.42], [12.57, 9.79, 10.0], [1.46, 13.5, 0.22], [11.87, 4.46, 11.83], [4.08, 11.66, 5.88], [13.48, 4.66, 5.48], [10.56, 13.07, 9.96], [2.03, 8.11, 11.41], [0.62, 10.65, 4.48], [9.6, 1.87, 11.59], [5.69, 8.23, 13.46]], "Te": [[13.26, 8.63, 4.05], [1.51, 10.32, 12.74], [5.71, 1.22, 7.48], [7.23, 6.63, 0.55], [12.67, 8.72, 7.59], [3.18, 13.84, 12.64], [3.0, 12.45, 8.18], [6.3, 12.06, 10.17], [7.77, 11.37, 13.72], [0.8, 11.46, 1.92], [0.8, 6.07, 6.97], [2.6, 1.14, 1.71], [9.2, 8.85, 4.01], [3.19, 8.55, 9.11], [5.95, 10.35, 2.56], [6.68, 11.37, 6.18], [13.11, 13.69, 9.48], [3.88, 6.33, 2.19], [10.02, 10.47, 10.34], [5.57, 7.35, 6.04], [14.28, 4.63, 2.89], [3.49, 3.46, 5.01], [14.27, 5.0, 12.55], [10.71, 6.75, 11.12], [5.61, 3.11, 0.45], [11.66, 2.69, 9.84], [11.23, 6.56, 1.25], [6.98, 8.32, 11.12], [2.83, 9.4, 5.25], [3.74, 6.53, 12.7], [10.03, 13.83, 12.41], [10.01, 3.67, 13.45], [4.11, 13.46, 3.96], [9.47, 14.17, 7.88]]}}, "density": {"method": "The volume that VASP's r²SCAN+rVV10 gave after the learned potential's quench.", "known_error": "It was about 4% under the measured density in 32 chalcogenide glasses and films.", "g_per_cm3": 5.26}, "thermal_conductivity": {"method": "Calculated by the harmonic theory of Allen and Feldman, in r²SCAN+rVV10 without spin, by our plane-wave PAW DFT code. That relaxed the cell's atoms again at its volume, to 0.003 eV/Å, and found its force constants by perturbation theory, at 420 eV and Γ. They were interpolated to 4×4×4 wavevectors. The long-ranged forces of the Born charges are left out in this cell, where the filled and empty levels at that k-point, which may be a defect's, lie within 0.5 eV, and the levels there are smeared by 0.05 eV. A mode's diffusivity sums its couplings to the others by the heat flux, and we gave that sum's delta function a Gaussian's standard deviation of 0.4 meV, which is four spacings of the lower half of the modes. The modes have Bose–Einstein statistics, and the structure is frozen at every temperature. Anharmonicity, the long free paths of sound waves, any electrons' heat and a film's interfaces are left out.", "known_error": "It usually reads low, and it failed its check on changes. For about 35 chalcogenide glasses and films at room temperature, it gave a median of about 0.75 of the measured value, and 0.6 to 1.15 for eight in ten. Most bulk selenides read about 0.7, as did Ge₂Sb₂Te₅, the best-measured film, while one laboratory's films and two Te-rich glasses mostly read high. It followed the changes among bulk Ge–Ga–Se glasses, but among like tellurides it did worse than assuming none. Other temperatures are unchecked, and many such glasses soften or crystallise below 600 K.", "at_300_k_w_per_m_k": 0.151, "along_x_y_and_z_at_300_k_w_per_m_k": [0.155, 0.151, 0.148], "by_temperature_w_per_m_k": {"100 K": 0.137, "150 K": 0.145, "200 K": 0.149, "250 K": 0.15, "300 K": 0.151, "400 K": 0.152, "500 K": 0.153, "600 K": 0.153}}, "run_times": ["r²SCAN+rVV10 relaxation, perturbation theory and Allen–Feldman sums in our DFT code (102 atoms): 3,843 s on 16 vCPUs (AMD EPYC)."]}